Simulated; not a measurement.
{"formula": "Rb3Na(CO3)2", "space_group": "P-3m1", "property": "refractive index and optical absorption", "method": {"name": "r²SCAN by independent particles, moved to HSE06's gap, without excitons, local fields, phonons or spin–orbit coupling", "program": "dft", "known_error": "In our tests on 54 crystals with direct gaps over 1.2 eV, it missed the refractive index measured below the gap by 3% on average, while Abbe numbers were about a quarter too high, and absorption near the edge was often only half the measured."}, "notes": ["Local fields, which are strong in a molecule or a molecular ion, would lower the index most along its bonds, and can halve the birefringence, though they hardly changed a carbonate's.", "The remaining notes are on the crystal's structure and ground state.", "The gap in r²SCAN is typically 20 to 30% too narrow, by our tests."], "structure": {"cell": {"a": 5.751, "c": 6.892}, "sites": [["Rb", "1a", 0, 0, 0], ["Rb", "2d", "1/3", "2/3", 0.2847], ["Na", "1b", 0, 0, 0.5], ["C", "2d", "1/3", "2/3", 0.7157], ["O", "6i", 0.2035, 0.7965, 0.7143]], "relaxed_in": "r²SCAN", "starting_structure": "a calculated one from the Alexandria database"}, "values": {"refractive_index_at_long_wavelengths": 1.54, "electronic_permittivity": 2.37, "refractive_index_at_589_nm": 1.55, "refractive_index_at_589_nm_by_polarisation": {"across c": 1.59, "along c": 1.48}, "birefringence_at_long_wavelengths": 0.102, "birefringence_at_589_nm": 0.108, "abbe_number": 66, "onset_of_direct_absorption_at_1_per_μm_eV": 6.61, "onset_above_band_gap_eV": 1.49, "onset_of_direct_absorption_at_10_per_μm_eV": 8.09, "direct_absorption_at_589_nm_per_μm": 0, "efficiency_of_an_ideal_solar_cell_0.5_μm_thick_by_direct_absorption_percent": 0.0}, "ground_state": {"method": "r²SCAN", "program": "dft", "energy_above_hull_meV_per_atom": 13, "magnetic_order": "none"}, "notes_on_the_results": {"notes": ["Every transition is moved up by 1.16 eV, which makes the least direct gap 5.13 eV, as in HSE06. That is also its band gap.", "The transition across r²SCAN's least direct gap, at Γ, is forbidden or nearly so: its Kane energy 2|p|²/m is under 0.01 eV. The first transition at that point whose mean Kane energy is 1 eV or more lies 1.44 eV higher.", "Direct absorption that is under 1 per μm, but can still matter in a thick piece, begins at the least direct gap of 5.13 eV.", "Some polarisation reaches 1 per μm at 6.59 eV, and at 7.14 eV all of them do, a spread of 0.55 eV. By axis, it is first reached at 6.59 eV across c and 7.14 eV along c.", "Up to 12 eV, the mean ε₂, smoothed by 0.1 eV, has peaks of 4.2 at 8.9 eV, 1.3 at 10.0 eV and 1.8 at 11.0 eV.", "The onsets share the error of HSE06's gap. In our tests on crystals other than halides to which it gave 4 to 6 eV, HSE06 missed 14 measured band gaps by 0.4 eV on average, nearly always too narrow, and 28 edges of absorption by as much, either way."]}, "run_times": {"this_property": ["HSE06 single point with band energies (12 atoms, 36 k-points, bands at 3 k-points): 13 s on 16 vCPUs (Intel Xeon).", "r²SCAN single point with independent-particle optics (12 atoms, 100 k-points, 81 bands, k·p interpolation between the k-points): 22 s on 4 vCPUs (Intel Xeon).", "r²SCAN single point with independent-particle optics (12 atoms, 100 k-points, 1 k-point for the optics, 23 empty bands): 9 s on 4 vCPUs (Intel Xeon).", "Together these used 5.5 vCPU-minutes."]}}